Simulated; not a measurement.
{"formula": "Ca3V2O8", "space_group": "C2/m", "property": "pair of antisites", "of": {"defect": "Ca and V on each other's sites", "charge": 0}, "method": {"name": "r²SCAN supercell, relaxed in a fixed cell", "program": "dft", "known_error": "It wasn't checked against measurement; in seven tests a larger cell changed it by up to 0.34 eV, and may change it by more where the two atoms aren't neighbours or leave their sites."}, "notes": ["Only the neutral defect was calculated, though in a crystal with a gap a charged one may cost less.", "An element's sites are numbered in the order in which the structure lists them.", "The remaining notes are on the crystal's structure and ground state.", "In our tests on thirteen oxides of pentavalent V, the gap in r²SCAN was from 13% narrower than the measured one to 30% wider, and more often wider."], "structure": {"cell": {"a": 9.819, "b": 5.498, "c": 6.838, "beta": 114.37}, "sites": [["Ca", "2a", 0, 0, 0], ["Ca", "4i", 0.1763, 0, 0.5851], ["V", "4i", 0.3943, 0, 0.2079], ["O", "4i", 0.2577, 0, 0.3055], ["O", "4i", 0.3177, 0, 0.9387], ["O", "8j", -0.0013, 0.2407, 0.2947]], "relaxed_in": "r²SCAN", "starting_structure": "a calculated one from the Materials Project"}, "values": {"energy_to_exchange_two_nearby_atoms_eV": null}, "ground_state": {"method": "r²SCAN", "program": "dft", "energy_above_hull_meV_per_atom": 0, "magnetic_order": "none"}, "notes_on_the_results": {"notes": ["Its energy isn't settled. It moves atoms over 5.0 Å away by up to 0.7 Å, so the whole supercell is changing its structure. The crystal itself has a lower form, into which the defect lets it relax. With both atoms back on their own sites, the supercell of 78 atoms relaxes to 7 meV per atom under the crystal, or 0.52 eV in all. There Ca has moved furthest, by 0.48 Å, and to within 0.1 Å the space group is C2/c. In a supercell of 78 atoms that repeats every 10.3 Å, the calculation gave 4.92 eV for the exchange of Ca2–V (3.29 Å). The swap is set against the supercell relaxed without it, which lies 0.52 eV under the undistorted crystal. A lone swap's energy in this crystal may be very different, so nothing here counts as a value. A learned potential (PET-OMat) finds the crystal itself ready to distort, as DFT does, so DFT started from the undistorted crystal. Other minima weren't looked for, and one may be lower."]}, "run_times": {"this_property": ["The learned potential PET-OMat, relaxations of a supercell with an antisite pair (78 atoms, 3 defect positions): 89 s on 16 vCPUs (Intel Xeon).", "r²SCAN relaxation in a fixed cell, 4 runs (78 atoms, 8 k-points): from 12 min (24 steps) to 17 min (34 steps) on 16 vCPUs (AMD EPYC), summing to 58 min.", "r²SCAN single point, 8 runs (78 atoms): from 38 s (18 k-points) to 4.0 min (8 k-points, spin-polarised) on 16 vCPUs (AMD EPYC), summing to 14 min.", "r²SCAN single point, 2 runs (13 atoms): 11 s (48 k-points) and 20 s (108 k-points) on 4 vCPUs (AMD EPYC).", "Together these used 20 vCPU-hours.", "Its runs, timed or not, include those on the perfect crystal."]}}